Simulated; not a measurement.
{"formula": "Y4Mg3Au", "space_group": "P4/mmm", "property": "orbital make-up of the electronic states", "method": {"name": "r²SCAN, with Löwdin's projections of the states", "program": "our DFT code", "known_error": "In our tests on 61 crystals, our DFT code and VASP agreed within 0.05 eV on a centre and 1 point on a share nine times in ten, but another choice of orbitals often changes a share by 10 to 60% of itself, and typically moves a centre by 0.1 eV, or by 0.3 for an early metal's d and 0.7 for a metal's p."}, "notes": ["Our DFT code projects the states on free atoms' orbitals, made orthogonal by Löwdin's method, and our own script averages over energy, so counts and shares are approximate.", "A shell's centre is the mean energy of the middle 80% of its filled states, over all its element's atoms, and its marks are the means around their 10% and 90% points. Its count includes its share of the bonds, so a formally empty shell has one too.", "Energies are from the Fermi level, and states are counted down to −12 eV, or −17 for Y 4d. A shell may have gaps between its marks, so its centre is a mean and needn't be a level. Weight in a distant band can pull a mark far out, and the centre too.", "Densities of states are of both spins, and are converged to about 5%, except beside narrow peaks and in dips. Those at the Fermi level are averaged over about 0.1 eV, so beside a steep edge they take in its tail.", "The rest of the states lies in shells that aren't named, such as most elements' outer s, or in no orbital, as between the atoms. Most metals' empty p shells aren't projected on, so their neighbours' counts and shares take in part of that weight.", "The d shell of Y is wide enough to take in part of the neighbours' states, so its weight in the filled states and at the Fermi level can be too high.", "These states are calculated without spin–orbit coupling, which would split Au 5d."], "caution": "The crystal's structure or ground state is in some doubt; see the notes after the results.", "values": {"filled_shells": {"Y 4d": {"electrons_per_atom": 2.4, "centre_eV": -1.33, "lower_mark_eV": -3.9, "upper_mark_eV": -0.2}, "Au 5d": {"electrons_per_atom": 9.6, "centre_eV": -5.03, "lower_mark_eV": -5.4, "upper_mark_eV": -4.3}}, "states_at_the_fermi_level_per_eV_per_atom": 0.73, "mean_states_per_eV_per_atom_in_ranges_from_the_fermi_level": {"−1.5 to 0 eV": 0.76, "−0.3 to 0 eV": 0.82, "0 to 0.3 eV": 0.7, "0 to 1.5 eV": 0.82}, "shares_at_the_fermi_level_percent": {"Y 4d": 69, "Au 5d": 1, "the rest": 29}, "states_at_the_fermi_level_per_eV_per_atom_of_its_element": {"Y 4d": 1.0, "Au 5d": 0.078}}, "structure": {"cell": {"a": 3.713, "c": 15.29}, "sites": [["Y", "2g", 0, 0, 0.1307], ["Y", "2g", 0, 0, 0.3894], ["Mg", "1c", 0.5, 0.5, 0], ["Mg", "2h", 0.5, 0.5, 0.2566], ["Au", "1d", 0.5, 0.5, 0.5]], "relaxed_in": "r²SCAN", "starting_structure": "a calculated one from the Alexandria database"}, "ground_state": {"method": "r²SCAN", "program": "our DFT code", "energy_above_hull_meV_per_atom": 27, "magnetic_order": "ferromagnetic", "kind_of_order_is_decided_in_this_method": false}, "notes_on_the_results": {"notes": ["Within 1.5 eV of the Fermi level the density of states, per eV and atom and averaged over about 0.1 eV, is highest (1.16) at +0.55 eV. It stays above half of that from −1.33 to +0.78 eV. Within 1.5 eV of the Fermi level it is lowest (0.45) at the lower end of that range.", "The remaining notes are on the crystal's structure and ground state.", "The magnetic order is undecided, since a rougher run with opposed spins, which are slight within the atomic spheres, ended near or below parallel spins and wasn't followed up. DFT often gives a metal weak moments that the real one lacks, so this one's may not be real."]}, "run_times": {"this_property": ["Our DFT code, r²SCAN single point with density of states (8 atoms, 300 k-points, 1,620-point k-mesh for the density of states, spin-polarised): 36 s on 16 vCPUs (AMD EPYC)."]}}